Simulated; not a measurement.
{"formula": "Ca2Ag2IrO6", "space_group": "C2/m", "property": "magnetocrystalline anisotropy and orbital moments", "method": {"name": "r²SCAN with spin–orbit coupling, in the projected form, by second variation", "program": "dft", "known_error": "Our tests hardly cover such a crystal, and so don't give its error. r²SCAN has no unique form for spins that can tilt. On 60 random magnets with small cells, in the DFT code but with older PAW data and coarser k-meshes, the spin–orbit part in its multicollinear form, which we trust less, differed from the projected form's by a median of 21%, and had the other sign for 6. In the projected form, second variation came within 10% of self-consistent runs for 56 of the 58 of those that had both."}, "notes": ["These values belong to the calculated collinear order, which may well not be the real one, and another order would have others.", "With so heavy an element, second variation can be a third off a self-consistent result.", "With 4d and 5d ions we have set three insulators against measurements, whose sizes are uncertain by a factor of two or three. For SrRu₂O₆ and NaOsO₃ r²SCAN gave the measured easy axis, but a smaller size, by up to about five times, or fifteen with canting left out. For (NH₄)₂ReF₆, with rubidium standing in for its ammonium, it gave about twice the size that a powder's susceptibility suggests, and the other sign.", "The anisotropy is for 0 K, and includes the dipolar energy. We haven't tested the orbital moments against measurements.", "An element's sites are numbered as they come in the structure.", "The remaining notes are on the crystal's structure and ground state.", "The magnetic orders were compared without spin–orbit coupling, which is strong on Ir, and can change which is lowest.", "r²SCAN can choose the wrong magnetic order, or give one to a crystal that really has none."], "caution": "The crystal's structure or ground state is in some doubt; see the notes after the results.", "values": {"anisotropy_constant_MJ_per_m3": 11.3, "anisotropy_energy_meV_per_magnetic_atom": 12, "easy_axis": "[0.69 0 1]", "hard_axis": "b", "direction_is_clear_of_the_known_error": null, "orbital_moments_μB": {"spins along [0.69 0 1]": {"Ir": -0.025, "O1": -0.017, "O2": 0.021}, "spins along [1 0 −0.53]": {"Ir": -0.007, "O1": 0.015, "O2": 0.007}}}, "structure": {"cell": {"a": 5.746, "b": 10.022, "c": 6.212, "beta": 95.69}, "sites": [["Ag", "4g", 0, 0.1476, 0], ["Ca", "4h", 0, 0.3352, 0.5], ["Ir", "2c", 0, 0, 0.5], ["O", "4i", 0.2952, 0, 0.6652], ["O", "8j", 0.121, 0.1441, 0.3259]], "relaxed_in": "r²SCAN", "starting_structure": "a calculated one from the Alexandria database"}, "ground_state": {"method": "r²SCAN", "program": "dft", "energy_above_hull_meV_per_atom": 70, "magnetic_order": "antiferromagnetic"}, "notes_on_the_results": {"notes": ["In the calculated order, spins are parallel out to 5.75 Å, and opposed in all of the Ir–Ir pairs at 5.78 Å and in all at 6.21 Å. The real crystal's pattern can be another.", "These values may be far off, even in sign, since it is an insulator whose Ir has a d orbital of the minority spin that is 53% full.", "Spin–orbit coupling is added to the collinear state by second variation. In r²SCAN the spin moments within atomic spheres are Ir ±1.10, O1 ±0.31, O2 ±0.10 μB. The magnetic atoms are taken to be those of Ir. Without spin–orbit coupling, and on a rough k-mesh, the gap is about 0.5 eV.", "The easiest direction comes out as [0.69 0 1]. Spins along [1 0 −0.53] cost 12.50 meV per magnetic atom more, and along b, the hardest, 12.91. The barrier between the first two is K = 11.25 MJ/m³, to within about 0.03 from the k-points and their smearing.", "In meV per magnetic atom, the energy along [1 0 −0.53] less that along [0.69 0 1] is made of +12.50 from spin–orbit coupling in second variation and +0.00 from the dipolar fields between the atoms (without a sample's shape). Half the change in each element's spin–orbit energy is Ag −1.63, Ca +0.08, Ir +16.53, O −0.02. That splits what two elements cause together equally between them, and would add up to the first part if second order were exact.", "Orbital moments are means over a site's atoms, projected on orthogonalised (Löwdin) atomic orbitals, in second variation, and positive where parallel to the atom's spin.", "The dipolar part is summed over the spin density of the run without spin–orbit coupling. It leaves out each atom's field on itself, taking an atom to be all the points that lie nearest to it.", "In its projected form, r²SCAN sees the spin density only along the direction that is being tested, so a tilt of the spins away from that direction has no exchange field.", "The finest k-mesh has 360 points, with a smearing of 0.05 eV. The directions are compared by their free energies at that smearing. The PAW data and the cutoff, of 627 eV, are the defaults of the DFT code.", "The remaining notes are on the crystal's structure and ground state.", "Without a U, the gap in r²SCAN of a compound with moments on an open d shell can be several times too narrow."]}, "run_times": {"this_property": ["r²SCAN single point (22 atoms, 45 k-points, spin-polarised): 57 s on 4 vCPUs (Intel Xeon).", "NumPy and SciPy, dipolar sum over the spin density: 30 s on 4 vCPUs (Intel Xeon).", "r²SCAN single point with force-theorem magnetic anisotropy, continued from the converged state (22 atoms, 45 k-points, 360-point k-mesh for the non-self-consistent bands, spin-polarised): 9.6 min on 4 vCPUs (Intel Xeon).", "Together these used 44 vCPU-minutes."]}}